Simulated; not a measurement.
{"formula": "KTaO3", "space_group": "Pm-3m", "property": "sound speeds, the Debye temperature, and rough estimates of the thermal conductivity", "method": {"name": "Christoffel's equation for sound, starting from the crystal as relaxed in LDA", "program": "dft", "run_in": "LDA", "by_quantity": ["Debye temperature, longitudinal speed of sound, transverse speed of sound: LDA, from the elastic constants"], "in_general": "The elastic constants, from strained cells in the ground state's own method, give the speeds and the Debye temperature. Cahill's model gives the conductivity of a glass, and Slack's formula a rough one for the crystal, with no scattering calculated and the anharmonicity guessed from Poisson's ratio. In our test on 51 measured crystals, with r²SCAN's elastic constants, Slack's was typically off by a factor of 2.6, either way. The ground state's own program gives the stresses. Our own scripts fit the elastic constants to them, and apply the published formulas."}, "structure": {"cell": {"a": 3.952}, "sites": [["K", "1a", 0, 0, 0], ["Ta", "1b", 0.5, 0.5, 0.5], ["O", "3c", 0, 0.5, 0.5]], "relaxed_in": "LDA", "starting_structure": "a measured one from the Crystallography Open Database"}, "values": {"longitudinal_sound_speed_of_a_polycrystal_in_km/s": 7.42, "shear_sound_speed_of_a_polycrystal_in_km/s": 4.32, "Debye_mean_of_the_sound_speeds_in_km/s": 4.74, "highest_sound_speed_in_any_direction_in_km/s": 8.25, "lowest_sound_speed_in_any_direction_in_km/s": 3.75, "acoustic_impedance_of_a_polycrystal_in_MRayl": 53.5, "Debye_temperature_from_the_elastic_constants_in_K": 610, "least_lattice_thermal_conductivity_at_300_K_by_Cahill's_model_in_W/(m_K)": 1.31, "lattice_thermal_conductivity_at_300_K_by_Slack's_formula_in_W/(m_K)": 47.5}, "notes_on_the_results": {"notes": ["Sound, from the elastic constants by the DFT code's LDA: in a polycrystal 7.42 km/s lengthwise and 4.32 in shear, from a bulk modulus of 218 GPa, a shear modulus of 135 GPa and a density of 7.21 g/cm³. Its acoustic impedance is 53.5 MRayl.", "The three waves' speeds in km/s are 8.25, 3.75 and 3.75 along a. Over all directions they range from 3.75 to 8.25.", "Debye temperature: 610 K, from a mean speed of 4.74 km/s, which is over the single crystal's directions and weights the slowest waves most.", "Cahill's model gives 1.31 W/(m K) at 300 K for the conductivity that its lattice would have as a glass, which is roughly the least that it could have.", "Slack's formula gives 47 W/(m K) at 300 K, for 5 atoms in the primitive cell and a Grüneisen parameter of 1.47, which is only guessed from Poisson's ratio, 0.24. No scattering of phonons was calculated."]}, "run_times": {"this_calculation": ["LDA relaxation in a fixed cell for the elastic constants, 2 runs (5 atoms, 500 k-points, 1 step): 2 to 3 s each on 4 vCPUs."]}}